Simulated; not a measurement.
{"formula": "Sr3Ca7Pd4", "space_group": "C2/m", "property": "electric field gradients and quadrupole couplings", "method": {"name": "r²SCAN", "program": "our DFT code", "known_error": "In our tests on 74 crystals, 83 quadrupole couplings of various elements lay typically 10% from the measured ones, and within 25% four times in five, though small ones can be far off."}, "notes": ["The gradients are for atoms at rest. Vzz is the tensor's principal value of largest size. A coupling is the size of eQVzz/h, for the isotope's tabulated quadrupole moment Q (Stone, IAEA, INDC(NDS)-0833, 2021). A site's number counts its element's sites in the structure's order."], "caution": "Some of these results are doubtful; see the notes after them.", "structure": {"cell": {"a": 18.83, "b": 4.545, "c": 11.978, "beta": 120.73}, "sites": [["Sr", "2a", 0, 0, 0], ["Sr", "4i", 0.3104, 0, 0.2915], ["Ca", "2c", 0, 0, 0.5], ["Ca", "4i", 0.1721, 0, 0.4227], ["Ca", "4i", 0.3178, 0, 0.9736], ["Ca", "4i", 0.4921, 0, 0.7367], ["Pd", "4i", 0.1129, 0, 0.8273], ["Pd", "4i", 0.3229, 0, 0.7229]], "relaxed_in": "r²SCAN", "starting_structure": "a calculated one from the Alexandria database"}, "values": {"sites": {"Sr1": {"Vzz_1e21_V_per_m2": -1.26, "asymmetry": 0.92, "isotope": "87Sr", "quadrupole_coupling_size_MHz": 9.31, "highest_NQR_line_MHz": 1.44}, "Sr2": {"Vzz_1e21_V_per_m2": 4.78, "asymmetry": 0.43, "isotope": "87Sr", "quadrupole_coupling_size_MHz": 35.3, "highest_NQR_line_MHz": 5.79}, "Ca1": {"Vzz_1e21_V_per_m2": -2.23, "asymmetry": 0.4, "Vzz_axis": "towards a neighbouring Pd", "isotope": "43Ca", "quadrupole_coupling_size_MHz": 2.2, "highest_NQR_line_MHz": 0.464}, "Ca2": {"Vzz_1e21_V_per_m2": 2.38, "asymmetry": 0.14, "Vzz_axis": "at 76° to its shortest bond (to Pd)", "isotope": "43Ca", "quadrupole_coupling_size_MHz": 2.35, "highest_NQR_line_MHz": 0.503}, "Ca3": {"Vzz_1e21_V_per_m2": -0.73, "asymmetry": 0.69, "Vzz_axis": "along c (towards a neighbouring Pd)", "isotope": "43Ca", "quadrupole_coupling_size_MHz": 0.719, "highest_NQR_line_MHz": 0.146}, "Ca4": {"Vzz_1e21_V_per_m2": 1.94, "asymmetry": 0.16, "Vzz_axis": "at 82° to its shortest bond (to Pd)", "isotope": "43Ca", "quadrupole_coupling_size_MHz": 1.91, "highest_NQR_line_MHz": 0.408}, "Pd1": {"Vzz_1e21_V_per_m2": 5.32, "asymmetry": 0.29, "isotope": "105Pd", "quadrupole_coupling_size_MHz": 85.0, "highest_NQR_line_MHz": 25.1}, "Pd2": {"Vzz_1e21_V_per_m2": -5.74, "asymmetry": 0.08, "isotope": "105Pd", "quadrupole_coupling_size_MHz": 91.6, "highest_NQR_line_MHz": 27.5}}}, "ground_state": {"method": "r²SCAN", "program": "our DFT code", "energy_above_hull_meV_per_atom": 82, "magnetic_order": "none"}, "notes_on_the_results": {"notes": ["The gradient at Pd1 and Pd2 is what is left of large parts that cancel. In our repeats of gradients over 0.3 × 10²¹ V/m² that passed our other checks, our DFT code's and VASP's sizes differed by over a quarter at 3 of 36 sites of Pd and 12 of 55 of Pt.", "At Sr1, Sr2, Pd1 and Pd2, a coarser mesh of k-points may change the gradient by up to a quarter, or by 0.04 × 10²¹ V/m² where it is small.", "Where the asymmetry is near 1, Vzz's sign and axis say little."]}, "run_times": {"this_property": ["Our DFT code, r²SCAN single point with electric field gradients, 2 runs (14 atoms): 21 s (225 k-points) and 34 s (432 k-points) on 16 vCPUs (Intel Xeon)."]}}